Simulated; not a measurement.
{"formula": "Rb2KGdCl6", "space_group": "Fm-3m", "property": "band gap", "method": {"name": "HSE06, without phonons or spin–orbit coupling", "program": "dft", "known_error": "In our tests on 19 halides to which it gave over 6 eV, HSE06 was 2 eV narrower than the measured gap on average."}, "notes": ["HSE06 with spin–orbit coupling isn't set up here for magnets.", "The remaining notes are on the crystal's structure and ground state.", "r²SCAN+rVV10 can choose the wrong magnetic order, or give one to a crystal that really has none."], "caution": "The crystal's structure or ground state is in some doubt; see the notes after the results.", "values": {"band_gap_eV": 6.14, "gap_type": "direct", "valence_top_at": "Γ", "conduction_bottom_at": "Γ", "least_direct_gap_eV": 6.14, "band_gap_with_spin_orbit_eV": null}, "structure": {"cell": {"a": 11.081}, "sites": [["Rb", "8c", 0.25, 0.25, 0.25], ["K", "4a", 0, 0, 0], ["Gd", "4b", 0.5, 0.5, 0.5], ["Cl", "24e", 0.2619, 0, 0]], "relaxed_in": "r²SCAN+rVV10", "starting_structure": "a calculated one from the Materials Project"}, "ground_state": {"method": "r²SCAN+rVV10", "program": "dft", "energy_above_hull_meV_per_atom": 72, "band_gap_eV": 4.63, "magnetic_order": "ferromagnetic", "kind_of_order_is_decided_in_this_method": false}, "notes_on_the_results": {"notes": ["Both edges belong to the majority spin.", "The remaining notes are on the crystal's structure and ground state.", "The magnetic order is undecided, since the lowest states are too close to rank with confidence. The spins lie 7.8 Å or more apart and hardly couple, so they would be paramagnetic at all but the lowest temperatures."]}, "run_times": {"this_property": ["HSE06 single point with band energies (10 atoms, 16 k-points, bands at 2 k-points, spin-polarised): 17 s on 16 vCPUs (Intel Xeon 6975P-C)."]}}